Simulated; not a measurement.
{"formula": "Ca5Pd2Ag", "space_group": "I4/mcm", "property": "plasma frequency and Fermi velocity", "method": {"name": "r²SCAN", "program": "The DFT code and BoltzTraP2 26.3.1", "known_error": "In our tests on 28 metals, its plasma frequencies missed the measured ones by 13% in the median and were mostly too high, most of all in the magnets Fe and FeSn, at 1.7 and 2.6 times the measured."}, "notes": ["BoltzTraP2 interpolated the bands from 851 irreducible k-points. The sums over the Fermi surface are at 300 K, without spin–orbit coupling. The plasma frequency is Drude's, unscreened. All electrons are taken to have one mean free path λ, which isn't calculated. Correlations that make electrons heavier are left out."], "values": {"plasma_frequency_eV": 2.82, "rms_fermi_velocity_1e5_m_per_s": 3.57, "resistivity_times_mean_free_path_1e-16_ohm_m2": 24.2, "lowest_plasma_frequency_eV": 2.75, "highest_plasma_frequency_eV": 2.86, "resistivity_times_mean_free_path_along_best_axis_1e-16_ohm_m2": 24.1, "resistivity_times_mean_free_path_along_worst_axis_1e-16_ohm_m2": 24.3}, "structure": {"cell": {"a": 7.793, "c": 14.471}, "sites": [["Ca", "4c", 0, 0, 0], ["Ca", "16l", 0.1676, 0.6676, 0.1374], ["Pd", "8h", 0.3728, 0.8728, 0], ["Ag", "4a", 0, 0, 0.25]], "relaxed_in": "r²SCAN", "starting_structure": "a calculated one from the Alexandria database"}, "ground_state": {"method": "r²SCAN", "program": "dft", "energy_above_hull_meV_per_atom": 0, "magnetic_order": "none"}, "notes_on_the_results": {"notes": ["The plasma frequency is 2.86 eV in the ab plane and 2.75 along c, with a root mean square of 2.82. On their own k-mesh, these sums have 0.66 states per eV and atom at the Fermi level.", "The resistivity times λ is 24.1 × 10⁻¹⁶ Ω m² in the ab plane and 24.3 along c, with a harmonic mean of 24.2."]}, "run_times": {"this_property": ["r²SCAN single point with band energies, 9 runs (16 atoms, 5×5×5 k-mesh): from 11 s (bands at 27 k-points) to 45 s (bands at 320 k-points) on 16 vCPUs, summing to 4.5 min.", "BoltzTraP2, band interpolation and Boltzmann transport, 5 runs (16 atoms, 9 bands): from 3 s (27 irreducible k-points) to 10 s (851 irreducible k-points) on 4 vCPUs (AMD EPYC), summing to 24 s.", "Together these used 73 vCPU-minutes."]}}